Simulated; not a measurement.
{"formula": "La2PdZn3Ge4", "space_group": "P-4m2", "property": "plasma frequency and Fermi velocity", "method": {"name": "r²SCAN", "program": "The DFT code and BoltzTraP2 26.3.1", "known_error": "In our tests on 28 metals, its plasma frequencies missed the measured ones by 13% in the median and were mostly too high, most of all in the magnets Fe and FeSn, at 1.7 and 2.6 times the measured."}, "notes": ["BoltzTraP2 interpolated the bands from 1672 irreducible k-points. The sums over the Fermi surface are at 300 K, without spin–orbit coupling. The plasma frequency is Drude's, unscreened. All electrons are taken to have one mean free path λ, which isn't calculated. Correlations that make electrons heavier are left out."], "values": {"plasma_frequency_eV": 4.09, "rms_fermi_velocity_1e5_m_per_s": 6.23, "resistivity_times_mean_free_path_1e-16_ohm_m2": 21.5, "lowest_plasma_frequency_eV": 2.1, "highest_plasma_frequency_eV": 4.79, "resistivity_times_mean_free_path_along_best_axis_1e-16_ohm_m2": 16.6, "resistivity_times_mean_free_path_along_worst_axis_1e-16_ohm_m2": 52.9}, "structure": {"cell": {"a": 4.345, "c": 10.381}, "sites": [["La", "2g", 0, 0.5, 0.2456], ["Pd", "1a", 0, 0, 0], ["Zn", "1b", 0.5, 0.5, 0], ["Zn", "2g", 0, 0.5, 0.6322], ["Ge", "1c", 0.5, 0.5, 0.5], ["Ge", "1d", 0, 0, 0.5], ["Ge", "2g", 0, 0.5, 0.8678]], "relaxed_in": "r²SCAN", "starting_structure": "a calculated one from the Alexandria database"}, "ground_state": {"method": "r²SCAN", "program": "dft", "energy_above_hull_meV_per_atom": 31, "magnetic_order": "none"}, "notes_on_the_results": {"notes": ["The plasma frequency is 4.79 eV in the ab plane and 2.10 along c, with a root mean square of 4.09. On their own k-mesh, these sums have 0.32 states per eV and atom at the Fermi level.", "The resistivity times λ is 16.6 × 10⁻¹⁶ Ω m² in the ab plane and 52.9 along c, with a harmonic mean of 21.5."]}, "run_times": {"this_property": ["r²SCAN single point with band energies (10 atoms, 256 k-points, bands at 50 k-points): 27 s on 4 vCPUs (AMD EPYC).", "r²SCAN single point with band energies, 8 runs (10 atoms, 256 k-points): from 15 s (bands at 115 k-points) to 40 s (bands at 1,672 k-points) on 16 vCPUs (AMD EPYC), summing to 4.0 min.", "BoltzTraP2, band interpolation and Boltzmann transport, 5 runs (10 atoms, 5 bands): from 4 s (50 irreducible k-points) to 22 s (1,672 irreducible k-points) on 4 vCPUs (AMD EPYC), summing to 45 s.", "Together these used 68 vCPU-minutes."]}}